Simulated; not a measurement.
{"formula": "CoSb3", "space_group": "Im-3", "property": "vacancy", "of": {"defect": "Sb vacancy", "charge": 0}, "method": {"name": "r²SCAN supercell, relaxed in a fixed cell", "program": "dft", "known_error": "In 25 pure metals the vacancy's energy was 0.3 eV from the measured one on average and up to 1.1 eV off, and five vacancies other than O's in compounds with a gap were 0.2 to 1.1 eV too low; no alloy or metallic compound was checked, and of magnetic compounds only two oxides, whose O vacancies were 0.3 and 0.9 eV too high."}, "notes": ["It is in a supercell of 64 atoms that repeats every 12.8 Å.", "In the compound the chemical potential of Sb is at most its element's, and wherever it is lower, the vacancy costs less by as much.", "Only the neutral defect was calculated, though in a crystal with a gap a charged one may cost less.", "The values leave out spin–orbit coupling."], "caution": "The crystal's structure or ground state is in some doubt; see the notes after the results.", "structure": {"cell": {"a": 9.056}, "sites": [["Co", "8c", 0.25, 0.25, 0.25], ["Sb", "24g", 0, 0.1586, 0.334]], "relaxed_in": "r²SCAN", "starting_structure": "a measured one from the Crystallography Open Database"}, "values": {"formation_energy_with_its_atom_put_in_its_element_eV": 2.93, "the_same_with_no_atom_moved_eV": 3.26, "element_as": "rhombohedral Sb (space group R-3m)", "change_of_net_moment_muB": 1.0}, "ground_state": {"method": "r²SCAN", "program": "dft", "energy_above_hull_meV_per_atom": 0, "magnetic_order": "none"}, "notes_on_the_results": {"notes": ["Relaxing moves the nearest atoms: 2 Co by 0.08 Å outwards; 2 Sb by between 0.32 Å inwards and 0.46 Å outwards.", "The crystal's gap in r²SCAN is 0.43 eV, and the vacancy leaves 3.0 empty states in it, about 0.2 eV above the valence band (from −0.3 to 0.3 eV in this cell). Its filled levels lie in the valence band or near it, so any electrons that it frees lie that low, which doesn't rule out a deep donor.", "A learned potential (PET-OMat) gave DFT its first guess, and found no other low minimum by pushing the atoms around this vacancy. From the undistorted crystal, DFT reached the same energy.", "The remaining notes are on the crystal's structure and ground state.", "In r²SCAN, a gap as narrow as this crystal's is often half the real one, or less."]}, "run_times": {"this_property": ["The learned potential PET-OMat, relaxations of a supercell with a vacancy (63 atoms, 1 defect position): 24 s on 16 vCPUs (AMD EPYC).", "r²SCAN relaxation in a fixed cell, 5 runs (2×2×2 k-mesh): from 43 s (64 atoms, 4 steps) to 1.9 min (63 atoms, spin-polarised, 5 steps) on 16 vCPUs (AMD EPYC), summing to 6.0 min.", "r²SCAN single point, 6 runs (63 atoms, spin-polarised): from 58 s (2×2×2 k-mesh) to 3.6 min (3×3×3 k-mesh) on 16 vCPUs (AMD EPYC), summing to 9.1 min.", "r²SCAN single point (16 atoms, 108 k-points): 17 s on 4 vCPUs (Intel Xeon 6975P-C).", "Together these used 4.1 vCPU-hours.", "Its runs, timed or not, include those on the perfect crystal, but not any shared ones behind its element's energy."]}}